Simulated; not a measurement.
{"series": "Permittivity and gap: perovskite SrTiO₃ with 1 La for Sr and 1 M for Sr in 8 formula units, in the lowest arrangement found, stress-free", "what_changes": "M", "about": "These values are gathered from the members' own records, and the series may have further members that aren't given here. A pair of members is compared in the methods that have both. The methods disagree on it if two put it in opposite orders, each by more than any stated margin, and it's otherwise too close to tell if one is within that margin. Signs are counted likewise. A percentage is null where the mean size is within the margin. Agreement between methods doesn't show that they're right.", "quantities": [{"quantity": "1000 over the mean static permittivity", "methods_and_checks": ["DFT in VASP at 0 K, in small ordered cells, from structures that the learned potential PET-MAD proposed. Each functional has its own relaxations. A ferroelectric cell's permittivity is that of one frozen domain. So a dopant or strain that makes it more polar can lower it here, and yet raise it at room temperature, by bringing the Curie point nearer. No such permittivity has a check against measurements. Of the checks against measurements that bear on such cells, r²SCAN+rVV10 passed 2 and missed 3, as the members' records say. It missed the check of changes with doping and alloying. A doped cell is one arrangement in one shape of cell, either of which can decide the sign of a change. Undoped SrTiO₃ is slightly ferroelectric here in r²SCAN+rVV10 and PBEsol, but not in the LDA, so a change that undoes this can raise its permittivity. The real crystal isn't polar even when cold, because of its ions' quantum motion, which is left out here."], "members": [{"member": "Li", "note": "By formal charges, its ions' shifts give a polarisation in µC/cm² of 22.7 in r²SCAN+rVV10, 23.8 in PBEsol and 21 in the LDA. Its own record lists a doubt.", "r²SCAN+rVV10": 10.7, "PBEsol": 9.9, "LDA": 11.3}, {"member": "Na", "note": "By formal charges, its ions' shifts give a polarisation in µC/cm² of 6.1 in r²SCAN+rVV10, 9.8 in PBEsol and 0 in the LDA. Its own record lists a doubt.", "r²SCAN+rVV10": 1.4, "PBEsol": 1.8, "LDA": 2.2}], "agreement": {"margin": 0.3, "all methods": {"on_each_member's_sign": {"agree": 2, "disagree": 0}, "on_each_pair's_order": {"agree": 1, "disagree": 0}}, "PBEsol against r²SCAN+rVV10": {"on_each_member's_sign": {"agree": 2, "disagree": 0}, "on_each_pair's_order": {"agree": 1, "disagree": 0}, "mean_difference": -0.2, "mean_absolute_difference_as_percent_of_the_mean_size": 9.9, "mean_absolute_difference_in_changes_between_members_as_percent_of_their_mean_size": 12.9}, "LDA against r²SCAN+rVV10": {"on_each_member's_sign": {"agree": 2, "disagree": 0}, "on_each_pair's_order": {"agree": 1, "disagree": 0}, "mean_difference": 0.7, "mean_absolute_difference_as_percent_of_the_mean_size": 11.6, "mean_absolute_difference_in_changes_between_members_as_percent_of_their_mean_size": 2.2}}}, {"quantity": "the permittivity between fields of ±1 MV/cm along the most polarisable axis", "methods_and_checks": ["DFT in VASP at 0 K, in small ordered cells, from structures that the learned potential PET-MAD proposed. Each functional has its own relaxations. Of the checks against measurements that bear on such cells, r²SCAN+rVV10 passed none and missed 1, as the members' records say. A doped cell is one arrangement in one shape of cell, either of which can decide the sign of a change."], "members": [{"member": "Li", "note": "Its own record lists a doubt.", "r²SCAN+rVV10": 124.0, "PBEsol": 137.0, "LDA": 114.0}, {"member": "Na", "note": "Its own record lists a doubt.", "r²SCAN+rVV10": 218.0, "PBEsol": 255.0, "LDA": 170.0}], "agreement": {"margin": 5.1, "all methods": {"on_each_member's_sign": {"agree": 2, "disagree": 0}, "on_each_pair's_order": {"agree": 1, "disagree": 0}}, "PBEsol against r²SCAN+rVV10": {"on_each_member's_sign": {"agree": 2, "disagree": 0}, "on_each_pair's_order": {"agree": 1, "disagree": 0}, "mean_difference": 25.0, "mean_absolute_difference_as_percent_of_the_mean_size": 14.6, "mean_absolute_difference_in_changes_between_members_as_percent_of_their_mean_size": 25.5}, "LDA against r²SCAN+rVV10": {"on_each_member's_sign": {"agree": 2, "disagree": 0}, "on_each_pair's_order": {"agree": 1, "disagree": 0}, "mean_difference": -29.0, "mean_absolute_difference_as_percent_of_the_mean_size": 17.0, "mean_absolute_difference_in_changes_between_members_as_percent_of_their_mean_size": 40.4}}}, {"quantity": "the gap, in eV", "methods_and_checks": ["DFT in VASP at 0 K, in small ordered cells, from structures that the learned potential PET-MAD proposed. Each functional has its own relaxations, but for the hybrids and any G₀W₀, which are on the r²SCAN+rVV10 structures. Of the checks against measurements that bear on such cells, HSE06 passed 1 and missed none, as the members' records say. A doped cell is one arrangement in one shape of cell, either of which can decide the sign of a change."], "members": [{"member": "Li", "note": "Its own record lists a doubt.", "r²SCAN+rVV10": 2.58, "PBEsol": 2.2, "LDA": 2.17, "HSE06": 3.73, "dielectric-dependent hybrid": 3.71}, {"member": "Na", "note": "Its own record lists a doubt.", "r²SCAN+rVV10": 2.45, "PBEsol": 2.09, "LDA": 2.07, "HSE06": 3.57, "dielectric-dependent hybrid": 3.48}], "agreement": {"margin": 0.02, "all methods": {"on_each_member's_sign": {"agree": 2, "disagree": 0}, "on_each_pair's_order": {"agree": 1, "disagree": 0}}, "PBEsol against r²SCAN+rVV10": {"on_each_member's_sign": {"agree": 2, "disagree": 0}, "on_each_pair's_order": {"agree": 1, "disagree": 0}, "mean_difference": -0.37, "mean_absolute_difference_as_percent_of_the_mean_size": 14.7, "mean_absolute_difference_in_changes_between_members_as_percent_of_their_mean_size": 15.4}, "LDA against r²SCAN+rVV10": {"on_each_member's_sign": {"agree": 2, "disagree": 0}, "on_each_pair's_order": {"agree": 1, "disagree": 0}, "mean_difference": -0.395, "mean_absolute_difference_as_percent_of_the_mean_size": 15.7, "mean_absolute_difference_in_changes_between_members_as_percent_of_their_mean_size": 23.1}, "HSE06 against r²SCAN+rVV10": {"on_each_member's_sign": {"agree": 2, "disagree": 0}, "on_each_pair's_order": {"agree": 1, "disagree": 0}, "mean_difference": 1.13, "mean_absolute_difference_as_percent_of_the_mean_size": 45.1, "mean_absolute_difference_in_changes_between_members_as_percent_of_their_mean_size": 23.1}, "dielectric-dependent hybrid against r²SCAN+rVV10": {"on_each_member's_sign": {"agree": 2, "disagree": 0}, "on_each_pair's_order": {"agree": 1, "disagree": 0}, "mean_difference": 1.08, "mean_absolute_difference_as_percent_of_the_mean_size": 42.9, "mean_absolute_difference_in_changes_between_members_as_percent_of_their_mean_size": 76.9}}}]}